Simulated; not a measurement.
{"formula": "Mg3In8", "space_group": "C2/m", "property": "Bader charges", "method": {"name": "r²SCAN, with Bader's analysis of the density", "program": "our DFT code", "known_error": "In our tests on over 100 crystals, our DFT code's and VASP's mean charges of an element differed by 0.01 e in the median, and by about 0.3 e at most, in perchlorates, where our DFT code's match a calculation with all the electrons."}, "notes": ["Sites are numbered by element in the order of the structure's list, and are given only where an element's atoms differ by 0.05 e or more.", "A Bader charge is not an oxidation state: in a salt it's usually smaller, and in an alloy it also counts how the atoms share the space.", "Our own script averages the atoms' charges, and gives any maximum of the density on a bond between two like atoms of a non-metal or metalloid to those atoms.", "Electrons between the atoms, as in an electride, count as an atom's unless the density has a maximum there."], "values": {"mean_charges_e": {"Mg": 1.41, "In": -0.53}, "charges_of_unlike_sites_e": {"In1": -0.46, "In2": -0.49, "In3": -0.67, "In4": -0.49}, "mean_basin_volumes_Å3": {"Mg": 8.8, "In": 30.0}}, "structure": {"cell": {"a": 10.419, "b": 4.515, "c": 11.73, "beta": 104.87}, "sites": [["Mg", "2a", 0, 0, 0], ["Mg", "4i", 0.0936, 0, 0.6376], ["In", "4i", 0.1797, 0, 0.2745], ["In", "4i", 0.2739, 0, 0.9097], ["In", "4i", 0.3679, 0, 0.5449], ["In", "4i", 0.4529, 0, 0.1815]], "relaxed_in": "r²SCAN", "starting_structure": "a calculated one from the Alexandria database"}, "ground_state": {"method": "r²SCAN", "program": "our DFT code", "energy_above_hull_meV_per_atom": 25, "magnetic_order": "none"}, "run_times": {"this_property": ["Our DFT code, r²SCAN single point with Bader charges (11 atoms, 384 k-points): 12 s on 16 vCPUs (AMD EPYC)."]}}